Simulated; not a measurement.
{"series": "A molecule breaks one of a surface atom's bonds (the etchant: HF; the surface: Si₀.₅Ge₀.₅(100), with OH on each dimer's Si and H on its Ge, on alternate sides of the row; the site: 2; the bond: to *GeH (a dimer bond); the atom's end groups: (OH); the atom's bonds to the solid: 3)", "what_changes": "the proton's relay", "about": "These values are gathered from the members' own records, and the series may have further members that aren't given here. A pair of members is compared in the methods that have both. The methods disagree on it if two put it in opposite orders, each by more than any stated margin, and it's otherwise too close to tell if one is within that margin. Signs are counted likewise. A percentage is null where the mean size is within the margin. Agreement between methods doesn't show that they're right.", "quantities": [{"quantity": "the barrier from the lowest earlier minimum on the surface to the saddle, in eV", "methods_and_checks": [{"for": ["HF", "none"], "about": "Plane-wave PAW DFT on slabs in VASP 6.6.1, with no zero-point terms. A learned potential proposed the structures, r²SCAN+rVV10 converged them, and any other method is a single point on those. Where 17 saddles from the same search were set against experiments, mostly for small molecules on silicon and metals, r²SCAN+rVV10's energy from the gas was off by 0.38 eV on average (70% of their mean size), and too low in 16. Against seven measured activation energies of eliminations from silanes, halodisilanes and germanes in the gas, r²SCAN+rVV10 with zero-point terms was off by 0.18 eV on average (8%), and missed our mark on the changes between like reactions (0.28 eV off, or about 100% of their mean size). On those molecules ωB97M-V (7%) and CCSD(T) (5%) met our marks. The highest step of one atom's removal didn't predict the measured activation energies of eight whole etches of Si and SiO₂, and missed our mark. Three of those, all by halogens or their atoms, had a stage for which no path to a stable product was found, and the other five were off by 0.8 eV on average (about 80%). These checks, and any counts of repeated searches, are from calculations in our DFT code, another code. The quickest 26 of 28 steps that were searched afresh in both codes had the same sort of outcome, though in one a search found only a part of the path. Their r²SCAN+rVV10 barriers and other energies differed by a mean 0.018 eV (under 2%), and by at most 0.05 eV but for two reaction energies (0.13 and 0.28 eV), whose searches probably found different products. The other 2 weren't compared. RPBE has no dispersion term, so can put a state that dispersion binds, as it does a large adsorbed molecule, far too high. The methods' agreement is therefore also counted without it. A value “on a cluster” is a hybrid's on the slab, corrected to the named method on a cluster that is cut from it, and so isn't independent of that hybrid's."}, {"for": ["H₂O"], "about": "Plane-wave PAW DFT on slabs in VASP 6.6.1, with no zero-point terms. A learned potential proposed the structures, r²SCAN+rVV10 converged them, and any other method is a single point on those. Where 17 saddles from the same search were set against experiments, mostly for small molecules on silicon and metals, r²SCAN+rVV10's energy from the gas was off by 0.38 eV on average (70% of their mean size), and too low in 16. Against seven measured activation energies of eliminations from silanes, halodisilanes and germanes in the gas, r²SCAN+rVV10 with zero-point terms was off by 0.18 eV on average (8%), and missed our mark on the changes between like reactions (0.28 eV off, or about 100% of their mean size). On those molecules ωB97M-V (7%) and CCSD(T) (5%) met our marks. The highest step of one atom's removal didn't predict the measured activation energies of eight whole etches of Si and SiO₂, and missed our mark. Three of those, all by halogens or their atoms, had a stage for which no path to a stable product was found, and the other five were off by 0.8 eV on average (about 80%). These checks, and any counts of repeated searches, are from calculations in our DFT code, another code. The quickest 26 of 28 steps that were searched afresh in both codes had the same sort of outcome, though in one a search found only a part of the path. Their r²SCAN+rVV10 barriers and other energies differed by a mean 0.018 eV (under 2%), and by at most 0.05 eV but for two reaction energies (0.13 and 0.28 eV), whose searches probably found different products. The other 2 weren't compared. RPBE has no dispersion term, so can put a state that dispersion binds, as it does a large adsorbed molecule, far too high. The methods' agreement is therefore also counted without it."}], "members": [{"member": "HF", "note": "Its own record lists a doubt.", "r²SCAN+rVV10": 1.54, "HSE06-D3(BJ)": 1.73, "rev-vdW-DF2": 1.46, "RPBE": 1.44, "ωB97M-V on a cluster": 1.82}, {"member": "H₂O", "note": "No path was found."}, {"member": "none", "note": "Its own record lists a doubt.", "r²SCAN+rVV10": 1.67, "HSE06-D3(BJ)": 1.77, "rev-vdW-DF2": 1.55, "RPBE": 1.62, "ωB97M-V on a cluster": 1.79}], "agreement": {"margin": 0.03, "all methods but RPBE and ωB97M-V on a cluster": {"on_each_member's_sign": {"agree": 2, "disagree": 0}, "on_each_pair's_order": {"agree": 1, "disagree": 0}}, "all methods": {"on_each_member's_sign": {"agree": 2, "disagree": 0}, "on_each_pair's_order": {"agree": 0, "disagree": 0, "too_close_to_tell": 1}}, "HSE06-D3(BJ) against r²SCAN+rVV10": {"on_each_member's_sign": {"agree": 2, "disagree": 0}, "on_each_pair's_order": {"agree": 1, "disagree": 0}, "mean_difference": 0.145, "mean_absolute_difference_as_percent_of_the_mean_size": 9.0, "mean_absolute_difference_in_changes_between_members_as_percent_of_their_mean_size": 69.2}, "rev-vdW-DF2 against r²SCAN+rVV10": {"on_each_member's_sign": {"agree": 2, "disagree": 0}, "on_each_pair's_order": {"agree": 1, "disagree": 0}, "mean_difference": -0.1, "mean_absolute_difference_as_percent_of_the_mean_size": 6.2, "mean_absolute_difference_in_changes_between_members_as_percent_of_their_mean_size": 30.8}, "RPBE against r²SCAN+rVV10": {"on_each_member's_sign": {"agree": 2, "disagree": 0}, "on_each_pair's_order": {"agree": 1, "disagree": 0}, "mean_difference": -0.075, "mean_absolute_difference_as_percent_of_the_mean_size": 4.7, "mean_absolute_difference_in_changes_between_members_as_percent_of_their_mean_size": 38.5}, "ωB97M-V on a cluster against r²SCAN+rVV10": {"on_each_member's_sign": {"agree": 2, "disagree": 0}, "on_each_pair's_order": {"agree": 0, "disagree": 0, "too_close_to_tell": 1}, "mean_difference": 0.2, "mean_absolute_difference_as_percent_of_the_mean_size": 12.5, "mean_absolute_difference_in_changes_between_members_as_percent_of_their_mean_size": 123.1}}}, {"quantity": "the largest rise on the whole way from the reactants to the products, any desorption included, in eV", "methods_and_checks": [{"for": ["HF", "none"], "about": "Plane-wave PAW DFT on slabs in VASP 6.6.1, with no zero-point terms. A learned potential proposed the structures, r²SCAN+rVV10 converged them, and any other method is a single point on those. Where 17 saddles from the same search were set against experiments, mostly for small molecules on silicon and metals, r²SCAN+rVV10's energy from the gas was off by 0.38 eV on average (70% of their mean size), and too low in 16. Against seven measured activation energies of eliminations from silanes, halodisilanes and germanes in the gas, r²SCAN+rVV10 with zero-point terms was off by 0.18 eV on average (8%), and missed our mark on the changes between like reactions (0.28 eV off, or about 100% of their mean size). On those molecules ωB97M-V (7%) and CCSD(T) (5%) met our marks. The highest step of one atom's removal didn't predict the measured activation energies of eight whole etches of Si and SiO₂, and missed our mark. Three of those, all by halogens or their atoms, had a stage for which no path to a stable product was found, and the other five were off by 0.8 eV on average (about 80%). These checks, and any counts of repeated searches, are from calculations in our DFT code, another code. The quickest 26 of 28 steps that were searched afresh in both codes had the same sort of outcome, though in one a search found only a part of the path. Their r²SCAN+rVV10 barriers and other energies differed by a mean 0.018 eV (under 2%), and by at most 0.05 eV but for two reaction energies (0.13 and 0.28 eV), whose searches probably found different products. The other 2 weren't compared. RPBE has no dispersion term, so can put a state that dispersion binds, as it does a large adsorbed molecule, far too high. The methods' agreement is therefore also counted without it. A value “on a cluster” is a hybrid's on the slab, corrected to the named method on a cluster that is cut from it, and so isn't independent of that hybrid's."}, {"for": ["H₂O"], "about": "Plane-wave PAW DFT on slabs in VASP 6.6.1, with no zero-point terms. A learned potential proposed the structures, r²SCAN+rVV10 converged them, and any other method is a single point on those. Where 17 saddles from the same search were set against experiments, mostly for small molecules on silicon and metals, r²SCAN+rVV10's energy from the gas was off by 0.38 eV on average (70% of their mean size), and too low in 16. Against seven measured activation energies of eliminations from silanes, halodisilanes and germanes in the gas, r²SCAN+rVV10 with zero-point terms was off by 0.18 eV on average (8%), and missed our mark on the changes between like reactions (0.28 eV off, or about 100% of their mean size). On those molecules ωB97M-V (7%) and CCSD(T) (5%) met our marks. The highest step of one atom's removal didn't predict the measured activation energies of eight whole etches of Si and SiO₂, and missed our mark. Three of those, all by halogens or their atoms, had a stage for which no path to a stable product was found, and the other five were off by 0.8 eV on average (about 80%). These checks, and any counts of repeated searches, are from calculations in our DFT code, another code. The quickest 26 of 28 steps that were searched afresh in both codes had the same sort of outcome, though in one a search found only a part of the path. Their r²SCAN+rVV10 barriers and other energies differed by a mean 0.018 eV (under 2%), and by at most 0.05 eV but for two reaction energies (0.13 and 0.28 eV), whose searches probably found different products. The other 2 weren't compared. RPBE has no dispersion term, so can put a state that dispersion binds, as it does a large adsorbed molecule, far too high. The methods' agreement is therefore also counted without it."}], "members": [{"member": "HF", "note": "Its own record lists a doubt.", "r²SCAN+rVV10": 1.54, "HSE06-D3(BJ)": 1.73, "rev-vdW-DF2": 1.46, "RPBE": 1.44, "ωB97M-V on a cluster": 1.82}, {"member": "H₂O", "note": "No path was found."}, {"member": "none", "note": "Its own record lists a doubt.", "r²SCAN+rVV10": 1.67, "HSE06-D3(BJ)": 1.77, "rev-vdW-DF2": 1.55, "RPBE": 1.62, "ωB97M-V on a cluster": 1.79}], "agreement": {"margin": 0.03, "all methods but RPBE and ωB97M-V on a cluster": {"on_each_member's_sign": {"agree": 2, "disagree": 0}, "on_each_pair's_order": {"agree": 1, "disagree": 0}}, "all methods": {"on_each_member's_sign": {"agree": 2, "disagree": 0}, "on_each_pair's_order": {"agree": 0, "disagree": 0, "too_close_to_tell": 1}}, "HSE06-D3(BJ) against r²SCAN+rVV10": {"on_each_member's_sign": {"agree": 2, "disagree": 0}, "on_each_pair's_order": {"agree": 1, "disagree": 0}, "mean_difference": 0.145, "mean_absolute_difference_as_percent_of_the_mean_size": 9.0, "mean_absolute_difference_in_changes_between_members_as_percent_of_their_mean_size": 69.2}, "rev-vdW-DF2 against r²SCAN+rVV10": {"on_each_member's_sign": {"agree": 2, "disagree": 0}, "on_each_pair's_order": {"agree": 1, "disagree": 0}, "mean_difference": -0.1, "mean_absolute_difference_as_percent_of_the_mean_size": 6.2, "mean_absolute_difference_in_changes_between_members_as_percent_of_their_mean_size": 30.8}, "RPBE against r²SCAN+rVV10": {"on_each_member's_sign": {"agree": 2, "disagree": 0}, "on_each_pair's_order": {"agree": 1, "disagree": 0}, "mean_difference": -0.075, "mean_absolute_difference_as_percent_of_the_mean_size": 4.7, "mean_absolute_difference_in_changes_between_members_as_percent_of_their_mean_size": 38.5}, "ωB97M-V on a cluster against r²SCAN+rVV10": {"on_each_member's_sign": {"agree": 2, "disagree": 0}, "on_each_pair's_order": {"agree": 0, "disagree": 0, "too_close_to_tell": 1}, "mean_difference": 0.2, "mean_absolute_difference_as_percent_of_the_mean_size": 12.5, "mean_absolute_difference_in_changes_between_members_as_percent_of_their_mean_size": 123.1}}}, {"quantity": "the saddle's energy from the gas, in eV", "methods_and_checks": [{"for": ["HF", "none"], "about": "Plane-wave PAW DFT on slabs in VASP 6.6.1, with no zero-point terms. A learned potential proposed the structures, r²SCAN+rVV10 converged them, and any other method is a single point on those. Where 17 saddles from the same search were set against experiments, mostly for small molecules on silicon and metals, r²SCAN+rVV10's energy from the gas was off by 0.38 eV on average (70% of their mean size), and too low in 16. Against seven measured activation energies of eliminations from silanes, halodisilanes and germanes in the gas, r²SCAN+rVV10 with zero-point terms was off by 0.18 eV on average (8%), and missed our mark on the changes between like reactions (0.28 eV off, or about 100% of their mean size). On those molecules ωB97M-V (7%) and CCSD(T) (5%) met our marks. The highest step of one atom's removal didn't predict the measured activation energies of eight whole etches of Si and SiO₂, and missed our mark. Three of those, all by halogens or their atoms, had a stage for which no path to a stable product was found, and the other five were off by 0.8 eV on average (about 80%). These checks, and any counts of repeated searches, are from calculations in our DFT code, another code. The quickest 26 of 28 steps that were searched afresh in both codes had the same sort of outcome, though in one a search found only a part of the path. Their r²SCAN+rVV10 barriers and other energies differed by a mean 0.018 eV (under 2%), and by at most 0.05 eV but for two reaction energies (0.13 and 0.28 eV), whose searches probably found different products. The other 2 weren't compared. RPBE has no dispersion term, so can put a state that dispersion binds, as it does a large adsorbed molecule, far too high. The methods' agreement is therefore also counted without it. A value “on a cluster” is a hybrid's on the slab, corrected to the named method on a cluster that is cut from it, and so isn't independent of that hybrid's."}, {"for": ["H₂O"], "about": "Plane-wave PAW DFT on slabs in VASP 6.6.1, with no zero-point terms. A learned potential proposed the structures, r²SCAN+rVV10 converged them, and any other method is a single point on those. Where 17 saddles from the same search were set against experiments, mostly for small molecules on silicon and metals, r²SCAN+rVV10's energy from the gas was off by 0.38 eV on average (70% of their mean size), and too low in 16. Against seven measured activation energies of eliminations from silanes, halodisilanes and germanes in the gas, r²SCAN+rVV10 with zero-point terms was off by 0.18 eV on average (8%), and missed our mark on the changes between like reactions (0.28 eV off, or about 100% of their mean size). On those molecules ωB97M-V (7%) and CCSD(T) (5%) met our marks. The highest step of one atom's removal didn't predict the measured activation energies of eight whole etches of Si and SiO₂, and missed our mark. Three of those, all by halogens or their atoms, had a stage for which no path to a stable product was found, and the other five were off by 0.8 eV on average (about 80%). These checks, and any counts of repeated searches, are from calculations in our DFT code, another code. The quickest 26 of 28 steps that were searched afresh in both codes had the same sort of outcome, though in one a search found only a part of the path. Their r²SCAN+rVV10 barriers and other energies differed by a mean 0.018 eV (under 2%), and by at most 0.05 eV but for two reaction energies (0.13 and 0.28 eV), whose searches probably found different products. The other 2 weren't compared. RPBE has no dispersion term, so can put a state that dispersion binds, as it does a large adsorbed molecule, far too high. The methods' agreement is therefore also counted without it."}], "members": [{"member": "HF", "note": "Its own record lists a doubt.", "r²SCAN+rVV10": 0.08, "HSE06-D3(BJ)": 0.4, "rev-vdW-DF2": 0.08, "RPBE": 0.75, "ωB97M-V on a cluster": 0.51}, {"member": "H₂O", "note": "No path was found."}, {"member": "none", "note": "Its own record lists a doubt.", "r²SCAN+rVV10": 0.94, "HSE06-D3(BJ)": 1.11, "rev-vdW-DF2": 0.86, "RPBE": 1.27, "ωB97M-V on a cluster": 1.11}], "agreement": {"margin": 0.03, "all methods but RPBE and ωB97M-V on a cluster": {"on_each_member's_sign": {"agree": 2, "disagree": 0}, "on_each_pair's_order": {"agree": 1, "disagree": 0}}, "all methods": {"on_each_member's_sign": {"agree": 2, "disagree": 0}, "on_each_pair's_order": {"agree": 1, "disagree": 0}}, "HSE06-D3(BJ) against r²SCAN+rVV10": {"on_each_member's_sign": {"agree": 2, "disagree": 0}, "on_each_pair's_order": {"agree": 1, "disagree": 0}, "mean_difference": 0.245, "mean_absolute_difference_as_percent_of_the_mean_size": 48.0, "mean_absolute_difference_in_changes_between_members_as_percent_of_their_mean_size": 17.4}, "rev-vdW-DF2 against r²SCAN+rVV10": {"on_each_member's_sign": {"agree": 2, "disagree": 0}, "on_each_pair's_order": {"agree": 1, "disagree": 0}, "mean_difference": -0.04, "mean_absolute_difference_as_percent_of_the_mean_size": 7.8, "mean_absolute_difference_in_changes_between_members_as_percent_of_their_mean_size": 9.3}, "RPBE against r²SCAN+rVV10": {"on_each_member's_sign": {"agree": 2, "disagree": 0}, "on_each_pair's_order": {"agree": 1, "disagree": 0}, "mean_difference": 0.5, "mean_absolute_difference_as_percent_of_the_mean_size": 98.0, "mean_absolute_difference_in_changes_between_members_as_percent_of_their_mean_size": 39.5}, "ωB97M-V on a cluster against r²SCAN+rVV10": {"on_each_member's_sign": {"agree": 2, "disagree": 0}, "on_each_pair's_order": {"agree": 1, "disagree": 0}, "mean_difference": 0.3, "mean_absolute_difference_as_percent_of_the_mean_size": 58.8, "mean_absolute_difference_in_changes_between_members_as_percent_of_their_mean_size": 30.2}}}, {"quantity": "the adsorption energy, in eV"}, {"quantity": "the reaction energy, in eV", "methods_and_checks": [{"for": ["HF", "none"], "about": "Plane-wave PAW DFT on slabs in VASP 6.6.1, with no zero-point terms. A learned potential proposed the structures, r²SCAN+rVV10 converged them, and any other method is a single point on those. Where 17 saddles from the same search were set against experiments, mostly for small molecules on silicon and metals, r²SCAN+rVV10's energy from the gas was off by 0.38 eV on average (70% of their mean size), and too low in 16. Against seven measured activation energies of eliminations from silanes, halodisilanes and germanes in the gas, r²SCAN+rVV10 with zero-point terms was off by 0.18 eV on average (8%), and missed our mark on the changes between like reactions (0.28 eV off, or about 100% of their mean size). On those molecules ωB97M-V (7%) and CCSD(T) (5%) met our marks. The highest step of one atom's removal didn't predict the measured activation energies of eight whole etches of Si and SiO₂, and missed our mark. Three of those, all by halogens or their atoms, had a stage for which no path to a stable product was found, and the other five were off by 0.8 eV on average (about 80%). These checks, and any counts of repeated searches, are from calculations in our DFT code, another code. The quickest 26 of 28 steps that were searched afresh in both codes had the same sort of outcome, though in one a search found only a part of the path. Their r²SCAN+rVV10 barriers and other energies differed by a mean 0.018 eV (under 2%), and by at most 0.05 eV but for two reaction energies (0.13 and 0.28 eV), whose searches probably found different products. The other 2 weren't compared. RPBE has no dispersion term, so can put a state that dispersion binds, as it does a large adsorbed molecule, far too high. The methods' agreement is therefore also counted without it. A value “on a cluster” is a hybrid's on the slab, corrected to the named method on a cluster that is cut from it, and so isn't independent of that hybrid's. A relay comes back unchanged, so it can't change this energy. Any differences here only show which forms of the surface and the product each case's search found."}, {"for": ["H₂O"], "about": "Plane-wave PAW DFT on slabs in VASP 6.6.1, with no zero-point terms. A learned potential proposed the structures, r²SCAN+rVV10 converged them, and any other method is a single point on those. Where 17 saddles from the same search were set against experiments, mostly for small molecules on silicon and metals, r²SCAN+rVV10's energy from the gas was off by 0.38 eV on average (70% of their mean size), and too low in 16. Against seven measured activation energies of eliminations from silanes, halodisilanes and germanes in the gas, r²SCAN+rVV10 with zero-point terms was off by 0.18 eV on average (8%), and missed our mark on the changes between like reactions (0.28 eV off, or about 100% of their mean size). On those molecules ωB97M-V (7%) and CCSD(T) (5%) met our marks. The highest step of one atom's removal didn't predict the measured activation energies of eight whole etches of Si and SiO₂, and missed our mark. Three of those, all by halogens or their atoms, had a stage for which no path to a stable product was found, and the other five were off by 0.8 eV on average (about 80%). These checks, and any counts of repeated searches, are from calculations in our DFT code, another code. The quickest 26 of 28 steps that were searched afresh in both codes had the same sort of outcome, though in one a search found only a part of the path. Their r²SCAN+rVV10 barriers and other energies differed by a mean 0.018 eV (under 2%), and by at most 0.05 eV but for two reaction energies (0.13 and 0.28 eV), whose searches probably found different products. The other 2 weren't compared. RPBE has no dispersion term, so can put a state that dispersion binds, as it does a large adsorbed molecule, far too high. The methods' agreement is therefore also counted without it. A relay comes back unchanged, so it can't change this energy. Any differences here only show which forms of the surface and the product each case's search found."}], "members": [{"member": "HF", "note": "Its own record lists a doubt. It's to the lowest product found. The path's own is -1.47 eV in r²SCAN+rVV10.", "r²SCAN+rVV10": -1.55, "HSE06-D3(BJ)": -1.37, "rev-vdW-DF2": -1.38, "RPBE": -0.92}, {"member": "H₂O", "note": "Its own record lists a doubt.", "r²SCAN+rVV10": -1.55, "HSE06-D3(BJ)": -1.36, "rev-vdW-DF2": -1.38, "RPBE": -0.92}, {"member": "none", "note": "Its own record lists a doubt.", "r²SCAN+rVV10": -1.52, "HSE06-D3(BJ)": -1.33, "rev-vdW-DF2": -1.34, "RPBE": -0.88, "ωB97M-V on a cluster": -1.54}], "agreement": {"margin": 0.03, "all methods but RPBE and ωB97M-V on a cluster": {"on_each_member's_sign": {"agree": 3, "disagree": 0}, "on_each_pair's_order": {"agree": 0, "disagree": 0, "too_close_to_tell": 3}}, "all methods": {"on_each_member's_sign": {"agree": 3, "disagree": 0}, "on_each_pair's_order": {"agree": 0, "disagree": 0, "too_close_to_tell": 3}}, "HSE06-D3(BJ) against r²SCAN+rVV10": {"on_each_member's_sign": {"agree": 3, "disagree": 0}, "on_each_pair's_order": {"agree": 0, "disagree": 0, "too_close_to_tell": 3}, "mean_difference": 0.187, "mean_absolute_difference_as_percent_of_the_mean_size": 12.1, "mean_absolute_difference_in_changes_between_members_as_percent_of_their_mean_size": null}, "rev-vdW-DF2 against r²SCAN+rVV10": {"on_each_member's_sign": {"agree": 3, "disagree": 0}, "on_each_pair's_order": {"agree": 0, "disagree": 0, "too_close_to_tell": 3}, "mean_difference": 0.173, "mean_absolute_difference_as_percent_of_the_mean_size": 11.3, "mean_absolute_difference_in_changes_between_members_as_percent_of_their_mean_size": null}, "RPBE against r²SCAN+rVV10": {"on_each_member's_sign": {"agree": 3, "disagree": 0}, "on_each_pair's_order": {"agree": 0, "disagree": 0, "too_close_to_tell": 3}, "mean_difference": 0.633, "mean_absolute_difference_as_percent_of_the_mean_size": 41.1, "mean_absolute_difference_in_changes_between_members_as_percent_of_their_mean_size": null}}}]}